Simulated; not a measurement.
{"formula": "Cu3PO4", "space_group": "I-42m", "property": "Seebeck coefficient against doping and temperature", "of": {"carriers": "holes"}, "method": {"name": "Boltzmann equation at a constant relaxation time, on HSE06's bands with spin–orbit coupling, as our own script fitted them to its levels and r²SCAN's", "program": "The DFT code and BoltzTraP2 26.3.1", "known_error": "In our tests on five undoped semimetals at 300 K, it had the wrong sign in two, and missed the measured coefficients by 8 to 79 μV/K, while it gave another, Fe₂VAl, a false gap of about 1 eV. In later tests with the DFT code on ScAs and WSi₂, whose bands overlap by over 1 eV, it had the right signs, and missed their small coefficients by up to 7 μV/K. Our only test on a doped crystal whose bands overlap by over 0.1 eV in r²SCAN was Cu₃SbSe₄, which is really a semiconductor, and there it missed measured coefficients by up to 370 μV/K."}, "notes": ["BoltzTraP2 interpolated the bands from 118 k-points that symmetry leaves distinct, and misses further points near the edges by about 1 meV.", "Each mass is that of one parabolic band with as many holes and the same conductivity or Seebeck coefficient.", "The values without an axis are for grains of all orientations side by side.", "While one sign of carrier conducts, the coefficient depends on how the relaxation time changes with energy, and not on its length. The second set of values has scattering in proportion to the density of states, which in doped crystals missed measurements by more, nearly always falling short, and sometimes had the wrong sign.", "Doping only moves the Fermi level in the static crystal's bands, which is crude at 10²¹ per cm³. Phonon drag and polarons are left out, and whether the crystal can be so doped or so heated isn't calculated.", "The remaining notes are on the crystal's structure and ground state.", "r²SCAN binds monovalent Cu in oxides too weakly against divalent Cu and the metal, by about 0.1 eV for each Cu atom in our test against measurement. So it makes Cu₂O unstable against CuO and Cu, though the real one is stable.", "r²SCAN puts Cu's and Ag's filled d levels too high, so such a compound's gap is typically 0.8 to 1.5 eV too narrow, and can close."], "caution": "Some of these results are doubtful; see the notes after them.", "structure": {"cell": {"a": 4.467, "c": 8.938}, "sites": [["Cu", "2a", 0, 0, 0], ["Cu", "4d", 0, 0.5, 0.25], ["P", "2b", 0, 0, 0.5], ["O", "8i", 0.3002, 0.3002, 0.1001]], "relaxed_in": "r²SCAN", "starting_structure": "a guess, made by putting other elements into a known structure and scaling its cell"}, "values": {"net_doping_per_cm3": [1e+18, 1e+19, 1e+20, 1e+21], "seebeck_coefficient_microvolt_per_K": {"300 K": [714, 516, 321, 148], "600 K": [802, 604, 406, 212], "900 K": [681, 641, 445, 248]}, "seebeck_coefficient_with_scattering_by_density_of_states_microvolt_per_K": {"300 K": [624, 426, 235, 82], "600 K": [735, 537, 340, 155], "900 K": [-630, 503, 392, 199]}, "seebeck_coefficient_by_axis_microvolt_per_K": {"a": {"300 K": [722, 524, 330, 157], "600 K": [808, 610, 412, 218], "900 K": [720, 643, 446, 248]}, "c": {"300 K": [673, 474, 278, 91], "600 K": [755, 557, 359, 168], "900 K": [403, 625, 433, 244]}}, "conductivity_over_relaxation_time_1e18_per_ohm_m_s": {"300 K": [0.0098, 0.098, 0.97, 8.6], "600 K": [0.0071, 0.071, 0.7, 6.5], "900 K": [0.0057, 0.052, 0.51, 4.8]}, "conductivity_over_relaxation_time_by_axis_1e18_per_ohm_m_s": {"a": {"300 K": [0.012, 0.12, 1.2, 11], "600 K": [0.0094, 0.094, 0.93, 8.8], "900 K": [0.0075, 0.07, 0.69, 6.6]}, "c": {"300 K": [0.0051, 0.051, 0.49, 3.5], "600 K": [0.0025, 0.025, 0.24, 2.0], "900 K": [0.0021, 0.016, 0.15, 1.4]}}, "undoped_seebeck_coefficient_microvolt_per_K": {"900 K": -596}, "undoped_seebeck_coefficient_with_scattering_by_density_of_states_microvolt_per_K": {"900 K": -684}, "undoped_seebeck_coefficient_by_axis_microvolt_per_K": {"a": {"900 K": -554}, "c": {"900 K": -691}}, "undoped_conductivity_over_relaxation_time_1e18_per_ohm_m_s": {"900 K": 0.0061}, "undoped_conductivity_over_relaxation_time_by_axis_1e18_per_ohm_m_s": {"a": {"900 K": 0.0063}, "c": {"900 K": 0.0056}}, "undoped_carriers_of_each_sign_per_cm3": {"900 K": 9.2e+16}, "fermi_level_below_the_valence_band_top_eV": {"300 K": [-0.15, -0.09, -0.02, 0.05], "600 K": [-0.36, -0.24, -0.12, 0.01], "900 K": [-0.6, -0.42, -0.25, -0.06]}, "conductivity_mass_in_electron_masses": {"300 K": [2.9, 2.9, 2.9, 3.3], "600 K": [4.0, 4.0, 4.0, 4.3], "900 K": [5.5, 5.5, 5.5, 5.8]}, "seebeck_mass_in_electron_masses": {"300 K": [5.5, 5.5, 5.6, 6.0], "600 K": [5.5, 5.5, 5.4, 5.3], "900 K": [4.9, 4.9, 4.9, 4.8]}, "highest_power_factor_over_relaxation_time_1e10_W_per_m_K2_s": {"300 K": 19, "600 K": 29, "900 K": 30}, "doping_at_that_power_factor_per_cm3": {"300 K": 1e+21, "600 K": 1e+21, "900 K": 1e+21}, "seebeck_coefficient_at_that_power_factor_microvolt_per_K": {"300 K": 148, "600 K": 212, "900 K": 248}, "gap_of_these_bands_eV": 1.26}, "ground_state": {"method": "r²SCAN", "program": "dft", "energy_above_hull_meV_per_atom": 169, "magnetic_order": "none"}, "notes_on_the_results": {"notes": ["The bands are r²SCAN's, corrected by a fit to HSE06's own levels at 42 k-points. Near the edges the fit misses a point that is left out of it by about 5 meV, on average.", "The bands have a gap of 1.26 eV, against an overlap of 0.27 eV in r²SCAN with spin–orbit coupling.", "Within 0.3 eV of their top, the valence bands have maxima at a point near k = (0.54, 0, 0) (4 valleys, in one spin–orbit branch), at a point near k = (0.53, 0, 0.01) (4 valleys, in one spin–orbit branch, 0.03 eV lower) and at the zone-boundary point k = (0.5, 0.5, 0.5) (2 valleys, 0.21 eV lower). Here k is in the reciprocal axes of the conventional cell. Valleys with a barrier of under 15 meV between them count as one. Where the coupling parts the spins, a valley that is named for a point may lie beside it.", "If the real crystal has a gap, even HSE06 may leave it too narrow or closed, since the structure was relaxed without one, which can move the bonds that set it.", "The undoped crystal's own electrons and holes change the coefficient by 10 μV/K or more up to 10¹⁸ per cm³ at 900 K, and the second set's often at heavier doping and lower temperature too. Those values hang on the gap, and on giving electrons and holes the same relaxation time.", "The undoped values hang on the gap, and the coefficient above all on the assumption that electrons and holes have the same relaxation time. At 900 K they hold only for a perfect crystal, since a real one's defects can outnumber so few carriers. At 300 and 600 K the gap is too wide for the sums to give them.", "The highest power factor is sought among the dopings of 10¹⁷ to 10²¹ per cm³ that give the coefficient the carriers' own sign, and leave the Fermi level within 0.5 eV of the gap. At 300, 600 and 900 K it is still rising at one of those limits.", "The remaining notes are on the crystal's structure and ground state.", "The crystal's relaxation moved far from the starting structure."]}, "run_times": {"this_property": ["r²SCAN+SOC single point with band energies, 6 runs (8 atoms, 600 k-points): from 12 s (bands at 12 k-points) to 22 s (bands at 100 k-points) on 16 vCPUs (AMD EPYC), summing to 95 s.", "Gaussian-process model of a hybrid's correction to the bands, 3 runs: 2 to 3 s each on 4 vCPUs (Intel Xeon), summing to 7 s.", "HSE06+SOC single point with band energies, 2 runs (8 atoms, 75 k-points, light settings): 51 s (bands at 18 k-points) and 54 s (bands at 12 k-points) on 16 vCPUs (AMD EPYC).", "BoltzTraP2, band interpolation and Boltzmann transport (8 atoms, 22 bands, 118 irreducible k-points): 16 s on 4 vCPUs (Intel Xeon).", "BoltzTraP2, band interpolation and search for valleys (8 atoms, 22 bands, 118 irreducible k-points): 3 s on 4 vCPUs (Intel Xeon).", "Together these used 55 vCPU-minutes."]}}